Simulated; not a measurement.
{"formula": "La2Rh4SbAs3", "space_group": "P-4m2", "property": "plasma frequency and Fermi velocity", "method": {"name": "r²SCAN", "program": "The DFT code and BoltzTraP2 26.3.1", "known_error": "In our tests on 28 metals, its plasma frequencies missed the measured ones by 13% in the median and were mostly too high, most of all in the magnets Fe and FeSn, at 1.7 and 2.6 times the measured."}, "notes": ["BoltzTraP2 interpolated the bands from 660 irreducible k-points. The sums over the Fermi surface are at 300 K, without spin–orbit coupling. The plasma frequency is Drude's, unscreened. All electrons are taken to have one mean free path λ, which isn't calculated. Correlations that make electrons heavier are left out.", "These are the figures of the magnetic order that is given, and can change much with that order.", "The remaining notes are on the crystal's structure and ground state.", "The magnetic orders were compared without spin–orbit coupling, which is strong on Rh, and can change which is lowest."], "caution": "The crystal's structure or ground state is in some doubt; see the notes after the results.", "structure": {"cell": {"a": 4.37, "c": 10.169}, "sites": [["La", "2g", 0, 0.5, 0.2433], ["Rh", "1a", 0, 0, 0], ["Rh", "1b", 0.5, 0.5, 0], ["Rh", "2g", 0, 0.5, 0.6304], ["Sb", "1c", 0.5, 0.5, 0.5], ["As", "1d", 0, 0, 0.5], ["As", "2g", 0, 0.5, 0.8707]], "relaxed_in": "r²SCAN", "starting_structure": "a calculated one from the Alexandria database"}, "values": {"plasma_frequency_eV": 3.49, "rms_fermi_velocity_1e5_m_per_s": 4.13, "resistivity_times_mean_free_path_1e-16_ohm_m2": 17.7, "lowest_plasma_frequency_eV": 2.71, "highest_plasma_frequency_eV": 3.82, "resistivity_times_mean_free_path_along_best_axis_1e-16_ohm_m2": 14.8, "resistivity_times_mean_free_path_along_worst_axis_1e-16_ohm_m2": 29.5, "spin_polarisation_of_current_percent": 13}, "ground_state": {"method": "r²SCAN", "program": "dft", "energy_above_hull_meV_per_atom": 62, "magnetic_order": "ferromagnetic", "kind_of_order_is_decided_in_this_method": false}, "notes_on_the_results": {"notes": ["The plasma frequency is 3.82 eV in the ab plane and 2.71 along c, with a root mean square of 3.49.", "The resistivity times λ is 14.8 × 10⁻¹⁶ Ω m² in the ab plane and 29.5 along c, with a harmonic mean of 17.7.", "The mean plasma frequency is 2.62 eV for the majority spin and 2.30 eV for the minority spin, which add in squares. In these sums the two spins have 0.29 and 0.24 states per eV and atom, with root-mean-square velocities of 4.21 and 4.03 × 10⁵ m/s. With one relaxation time, the current's spin polarisation is 13%, in favour of the majority spin.", "The remaining notes are on the crystal's structure and ground state.", "The magnetic order is undecided, since the lowest states are too close to rank with confidence. DFT often gives a metal weak moments that the real one lacks, so this one's may not be real."]}, "run_times": {"this_property": ["r²SCAN single point with band energies, 7 runs (10 atoms, 512 k-points, spin-polarised): from 29 s (bands at 50 k-points) to 82 s (bands at 660 k-points) on 16 vCPUs (AMD EPYC), summing to 6.9 min.", "BoltzTraP2, band interpolation and Boltzmann transport, 4 runs (10 atoms, 14 bands): from 4 s (50 irreducible k-points) to 7 s (660 irreducible k-points) on 4 vCPUs (AMD EPYC), summing to 21 s.", "Together these used 1.9 vCPU-hours."]}}